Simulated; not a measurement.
{"formula": "Hf2CuGe", "space_group": "P2_1/m", "property": "electric field gradients and quadrupole couplings", "method": {"name": "r²SCAN", "program": "dft", "known_error": "In our tests on 74 crystals, 83 quadrupole couplings of various elements lay typically 10% from the measured ones, and within 25% four times in five, though small ones can be far off."}, "notes": ["The gradients are for atoms at rest. Vzz is the tensor's principal value of largest size. A coupling is the size of eQVzz/h, for the isotope's tabulated quadrupole moment Q (Stone, IAEA, INDC(NDS)-0833, 2021). A site's number counts its element's sites in the structure's order.", "Spin–orbit coupling is left out, which can move the gradients at and beside Hf. In our tests it moved some heavy elements' by next to nothing, and Bi's in Bi₂Se₃ by over half."], "caution": "Some of these results are doubtful; see the notes after them.", "structure": {"cell": {"a": 5.327, "b": 3.736, "c": 7.577, "beta": 110.67}, "sites": [["Hf", "2e", 0.2042, 0.25, 0.4314], ["Hf", "2e", 0.2113, 0.25, 0.9221], ["Cu", "2e", 0.6535, 0.25, 0.2901], ["Ge", "2e", 0.6564, 0.25, 0.7899]], "relaxed_in": "r²SCAN", "starting_structure": "a calculated one from the Alexandria database"}, "values": {"sites": {"Hf1": {"Vzz_1e21_V_per_m2": -6.17, "asymmetry": 0.7, "isotope": "177Hf", "quadrupole_coupling_size_MHz": 503, "highest_NQR_line_MHz": 102}, "Hf2": {"Vzz_1e21_V_per_m2": 2.55, "asymmetry": 0.81, "isotope": "177Hf", "quadrupole_coupling_size_MHz": 208, "highest_NQR_line_MHz": 41.3}, "Cu": {"Vzz_1e21_V_per_m2": 1.5, "asymmetry": 0.88, "Vzz_axis": "along b", "isotope": "63Cu", "quadrupole_coupling_size_MHz": 7.95, "highest_NQR_line_MHz": 4.46}, "Ge": {"Vzz_1e21_V_per_m2": -0.78, "asymmetry": 0.94, "isotope": "73Ge", "quadrupole_coupling_size_MHz": 3.68, "highest_NQR_line_MHz": 0.567}}}, "ground_state": {"method": "r²SCAN", "program": "dft", "energy_above_hull_meV_per_atom": 50, "magnetic_order": "none"}, "notes_on_the_results": {"notes": ["By Löwdin's projections, Cu's d orbitals hold 9.59 electrons, and dxy + dx²−y² − (dxz + dyz)/2 − dz² is 0.00, with z along the axis of Vzz. These counts move charge from anions to cations, so they compare only between sites with like neighbours, and to about 0.03 electron. A positive imbalance makes Vzz more positive, but uneven p orbitals, which aren't counted, often outweigh it.", "At Hf1, Hf2 and Ge, a coarser mesh of k-points may change the gradient by up to a quarter, or by 0.04 × 10²¹ V/m² where it is small.", "Where the asymmetry is near 1, Vzz's sign and axis say little."]}, "run_times": {"this_property": ["r²SCAN single point with electric field gradients, 2 runs (8 atoms): 33 s (1,350 k-points) and 64 s (2,816 k-points) on 16 vCPUs (AMD EPYC).", "r²SCAN single point (8 atoms, 630 k-points): 27 s on 16 vCPUs (AMD EPYC).", "Together these used 33 vCPU-minutes."]}}